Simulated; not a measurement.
{"formula": "LaMg3Ir", "space_group": "P2_1/m", "property": "relaxed structure and formation energy", "method": {"name": "r²SCAN", "program": "our DFT code", "known_error": "On alloys and other crystals with few anions or none in our tests, it missed measured formation enthalpies by 0.05 eV per atom and volumes by 1.5% on average. Its competing phases and elements may have used any of our builds. Put on one zero, their energies agreed within 0.13 meV per atom in nine of ten, but about one magnetic run in fifty ended in another state."}, "notes": ["A learned potential took the relaxation's first steps, and DFT finished it. No distortion of lower symmetry was looked for, except any that an order of spins or orbitals brings, so the crystal may be unstable against one.", "The values with spin–orbit coupling rest on a further run, with no atom moved. All the others leave it out. In our tests on six compounds, our DFT code and VASP differed by 0.01 eV per atom on average in the coupling's effect on the formation energy.", "The hull is built from a list of measured and predicted phases of these elements, in the same method. Most of those were relaxed by a learned potential and then loosely by DFT, which in a few left the potential's cell as it was.", "In our tests the cohesive energies of 22 transition metals missed by 0.4 eV per atom on average, and a compound carries its elements' errors in proportion.", "The states at the Fermi level are averaged over about 0.1 eV.", "A label such as Mg1 counts that element's sites, in the structure's order.", "The formation energy is relative to double hcp La, hcp Mg and fcc Ir.", "Our list of phases has no other structure of this formula, so none was compared."], "values": {"formation_energy_eV_per_atom": -0.372, "energy_above_hull_meV_per_atom": 38, "cohesive_energy_eV_per_atom": 3.61, "band_gap_eV": 0.0, "states_at_fermi_level_per_eV_per_atom": 0.5, "unenhanced_sommerfeld_coefficient_mJ_per_K2_per_mol_of_atoms": 1.17, "density_g_per_cm3": 5.75, "volume_Å3_per_atom": 23.35, "magnetic_order": "none", "formation_energy_with_spin_orbit_eV_per_atom": -0.36, "band_gap_with_spin_orbit_eV": 0.0, "states_at_fermi_level_with_spin_orbit_per_eV_per_atom": 0.5, "dimensions_of_bonding": 3, "is_polar": false, "nearest_neighbours_Å": {"Mg–Ir": 2.73, "La–Ir": 2.77}, "neighbours": {"La": "4 Ir (1 at 2.77, 1 at 3.04 and 2 at 3.24 Å), 10 Mg at 3.32 to 3.73 Å and 2 La at 3.63 Å", "Mg1": "1 Ir at 2.76 Å and 8 Mg at 3.09 to 3.52 Å", "Mg2": "2 Ir at 2.73 and 2.83 Å, 6 Mg at 2.98 to 3.33 Å and 2 La at 3.32 and 3.42 Å", "Ir": "5 Mg (2 at 2.73, 1 at 2.76 and 2 at 2.83 Å) and 4 La (1 at 2.77, 1 at 3.04 and 2 at 3.24 Å)"}, "shortest_distances_of_other_pairs_Å": {"Ir–Ir": 3.53}, "lowest_mixture_of_other_formulas": [{"formula": "LaMgIr", "space_group": "Pnma", "share_of_atoms": 0.513, "formation_energy_eV_per_atom": -0.656, "structure_is_by_analogy": true}, {"formula": "La2Mg17", "space_group": "P6_3/mmc", "share_of_atoms": 0.276, "formation_energy_eV_per_atom": -0.093, "structure_is_from": "the Materials Project"}, {"formula": "Mg44Ir7", "space_group": "F-43m", "share_of_atoms": 0.211, "formation_energy_eV_per_atom": -0.228, "structure_is_from": "the Materials Project"}], "energy_above_that_mixture_meV_per_atom": 38}, "structure": {"cell": {"a": 5.557, "b": 6.012, "c": 7.367, "beta": 108.43}, "sites": [["La", "2e", 0.0988, 0.25, 0.4056], ["Mg", "2e", 0.0316, 0.25, 0.885], ["Mg", "4f", 0.4806, 0.5026, 0.2038], ["Ir", "2e", 0.6744, 0.25, 0.5257]], "relaxed_in": "r²SCAN", "before_relaxation": {"source": "a calculated one from the Alexandria database", "space_group": "P2_1/m", "cell": {"a": 5.582, "b": 6.014, "c": 7.411, "beta": 108.77}, "sites": [["La", "2e", 0.0995, 0.25, 0.4029], ["Mg", "2e", 0.0354, 0.25, 0.8842], ["Mg", "4f", 0.4822, 0.5027, 0.2035], ["Ir", "2e", 0.6748, 0.25, 0.5273]]}}, "notes_on_the_results": {"notes": ["The relaxed crystal is itself among the listed phases, one from Alexandria.", "No lower state came from starting with parallel spins."]}, "run_times": {"relaxation_and_ground_state": ["The learned potential PET-MAD, first guess at the structure, which DFT may not use (10 atoms): 19 s on 4 vCPUs (AMD EPYC).", "Our DFT code, r²SCAN single point, 2 runs (10 atoms): 14 s (150 k-points, light settings) and 24 s (48 k-points, spin-polarised) on 4 vCPUs (AMD EPYC).", "Our DFT code, r²SCAN single point, 3 runs (10 atoms): from 10 s (150 k-points, spin-polarised, light settings) to 15 s (420 k-points) on 16 vCPUs (AMD EPYC), summing to 35 s.", "Our DFT code, r²SCAN relaxation (10 atoms, 160 k-points, 6 steps): 14 s on 16 vCPUs (AMD EPYC).", "Our DFT code, r²SCAN single point with band energies (10 atoms, 200 k-points, bands at 292 k-points): 15 s on 16 vCPUs (AMD EPYC).", "Our DFT code, r²SCAN single point with density of states (10 atoms, 90 k-points, 720-point k-mesh for the density of states): 9 s on 16 vCPUs (AMD EPYC).", "Our DFT code, r²SCAN+SOC single point with density of states (10 atoms, 90 k-points, 720-point k-mesh for the density of states): 44 s on 16 vCPUs (Intel Xeon).", "Together these used 35 vCPU-minutes."]}}